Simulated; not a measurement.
{"formula": "HfTi2Ni3PdAs4", "space_group": "Pm", "property": "Bader charges", "method": {"name": "r²SCAN, with Bader's analysis of the density", "program": "our DFT code", "known_error": "In our tests on over 100 crystals, our DFT code's and VASP's mean charges of an element differed by 0.01 e in the median, and by about 0.3 e at most, in perchlorates, where our DFT code's match a calculation with all the electrons."}, "notes": ["Sites are numbered by element in the order of the structure's list, and are given only where an element's atoms differ by 0.05 e or more.", "A Bader charge is not an oxidation state: in a salt it's usually smaller, and in an alloy it also counts how the atoms share the space.", "Our own script averages the atoms' charges, and gives any maximum of the density on a bond between two like atoms of a non-metal or metalloid to those atoms.", "Electrons between the atoms, as in an electride, count as an atom's unless the density has a maximum there.", "The values leave out spin–orbit coupling."], "caution": "The crystal's structure or ground state is in some doubt; see the notes after the results.", "values": {"mean_charges_e": {"Hf": 1.65, "Ti": 1.45, "Ni": -0.15, "Pd": -0.62, "As": -0.87}, "charges_of_unlike_sites_e": {"Ni1": -0.11, "Ni2": -0.08, "Ni3": -0.25, "As1": -0.86, "As2": -0.63, "As3": -0.91, "As4": -1.09}, "mean_basin_volumes_Å3": {"Hf": 13.3, "Ti": 10.3, "Ni": 12.8, "Pd": 16.8, "As": 20.1}}, "structure": {"cell": {"a": 6.295, "b": 3.729, "c": 7.221, "beta": 91.07}, "sites": [["Hf", "1a", 0, 0, 0], ["Ti", "1a", 0.4936, 0, 0.1408], ["Ti", "1b", 0.9308, 0.5, 0.6317], ["Ni", "1a", 0.0904, 0, 0.381], ["Ni", "1a", 0.5923, 0, 0.7627], ["Ni", "1b", 0.3082, 0.5, 0.8814], ["Pd", "1b", 0.8252, 0.5, 0.2584], ["As", "1a", 0.224, 0, 0.6835], ["As", "1a", 0.6845, 0, 0.4563], ["As", "1b", 0.2334, 0.5, 0.2172], ["As", "1b", 0.69, 0.5, 0.9298]], "relaxed_in": "r²SCAN", "starting_structure": "a calculated one from the Open Quantum Materials Database"}, "ground_state": {"method": "r²SCAN", "program": "our DFT code", "energy_above_hull_meV_per_atom": 33, "magnetic_order": "none"}, "notes_on_the_results": {"notes": ["The remaining notes are on the crystal's structure and ground state.", "The ground state's bands, in r²SCAN, touch or overlap only slightly, and that functional can close a real gap."]}, "run_times": {"this_property": ["Our DFT code, r²SCAN single point with Bader charges (11 atoms, 512 k-points): 64 s on 16 vCPUs (Intel Xeon)."]}}